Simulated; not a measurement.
{"formula": "Sc4MnRu5", "space_group": "P4/mmm", "property": "magnetocrystalline anisotropy and orbital moments", "method": {"name": "r²SCAN with spin–orbit coupling, in the projected form, by second variation, summed by tetrahedra", "program": "dft", "known_error": "On 20 ferromagnetic metals in our tests, given their measured structures and orders, it had the measured easy direction for 16 and the anisotropy constant within a factor of two for 10, but another order can reverse its sign. r²SCAN has no unique form for spins that can tilt. On 60 random magnets with small cells, in the DFT code but with smearing, older PAW data and coarser k-meshes, the spin–orbit part in its multicollinear form, which we trust less, differed from the projected form's by a median of 21%, and had the other sign for 6. In the projected form, second variation came within 10% of self-consistent runs for 56 of the 58 of those that had both."}, "notes": ["In the calculated order, spins are opposed in half of the Mn–Mn pairs at 3.16 Å and in all at 4.46 Å. The real crystal's pattern can be another.", "The anisotropy is for 0 K, and includes the dipolar energy. We haven't tested the orbital moments against measurements.", "The remaining notes are on the crystal's structure and ground state.", "r²SCAN can give a metal moments that are too large, or that the real one lacks, and can choose the wrong order."], "values": {"anisotropy_constant_MJ_per_m3": 0.3, "anisotropy_energy_meV_per_magnetic_atom": 0.3, "easy_axis": "b", "hard_axis": "c", "direction_is_clear_of_the_k_point_error": true, "orbital_moments_μB": {"spins along b": {"Mn": 0.027}, "spins along a": {"Mn": 0.028}}}, "structure": {"cell": {"a": 3.156, "c": 15.758}, "sites": [["Sc", "2g", 0, 0, 0.1951], ["Sc", "2g", 0, 0, 0.3982], ["Mn", "1a", 0, 0, 0], ["Ru", "1d", 0.5, 0.5, 0.5], ["Ru", "2h", 0.5, 0.5, 0.0881], ["Ru", "2h", 0.5, 0.5, 0.2948]], "relaxed_in": "r²SCAN", "starting_structure": "a calculated one from the Alexandria database"}, "ground_state": {"method": "r²SCAN", "program": "dft", "energy_above_hull_meV_per_atom": 22, "magnetic_order": "antiferromagnetic"}, "notes_on_the_results": {"notes": ["Spin–orbit coupling is added to the collinear state by second variation. In r²SCAN the spin moments within atomic spheres are Mn ±3.40 μB.", "The easiest direction is b. Spins along a cost 0.295 meV per magnetic atom more, and along c, the hardest, 0.400. The barrier between the first two is K = 0.301 MJ/m³, to within about 0.029 from the k-points and how they are summed. The order has less symmetry than the crystal, and this is for the domain whose spins are reversed by the shortest step along b and kept by that along a.", "In meV per magnetic atom, the energy along a less that along b is made of +0.359 from spin–orbit coupling in second variation with smearing, +0.039 from removing the smearing and −0.103 from the dipolar fields between the atoms (without a sample's shape). Half the change in each element's spin–orbit energy is Sc −0.005, Mn −0.108, Ru +0.438. That splits what two elements cause together equally between them, and would add up to the first part if second order were exact.", "Orbital moments are means over a site's atoms, projected on orthogonalised (Löwdin) atomic orbitals, in second variation, and positive where parallel to the atom's spin.", "The dipolar part is summed over the spin density of the run without spin–orbit coupling. It leaves out each atom's field on itself, taking an atom to be all the points that lie nearest to it. With touching spheres as the atoms, it would be −0.102 meV per magnetic atom, in place of −0.103.", "In its projected form, r²SCAN sees the spin density only along the direction that is being tested, so a tilt of the spins away from that direction has no exchange field.", "The finest k-mesh has 960 points. The directions' energies are summed on it by tetrahedra, which have no smearing but converge more slowly with the k-mesh. The density, the spin and orbital moments and the elements' shares have a Gaussian smearing of 0.1 eV. The PAW data and the cutoff, of 528 eV, are the defaults of the DFT code."]}, "run_times": {"this_property": ["r²SCAN single point (20 atoms, 120 k-points, spin-polarised): 61 s on 8 vCPUs (Intel Xeon).", "NumPy and SciPy, dipolar sum over the spin density: 15 s on 8 vCPUs (Intel Xeon).", "r²SCAN single point with force-theorem magnetic anisotropy, continued from the converged state (20 atoms, 120 k-points, 960-point k-mesh for the non-self-consistent bands, spin-polarised): 7.8 min on 8 vCPUs (Intel Xeon).", "Together these used 72 vCPU-minutes."]}}